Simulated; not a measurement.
{"formula": "RbTlSn2Br6", "space_group": "C2/c", "property": "relaxed structure and formation energy", "method": {"name": "r²SCAN+rVV10", "program": "our DFT code"}, "notes": ["A learned potential took the relaxation's first steps, and DFT finished it. No distortion of lower symmetry was looked for, except any that an order of spins or orbitals brings, so the crystal may be unstable against one.", "The values with spin–orbit coupling rest on a further run, with no atom moved. All the others leave it out. In our tests on six compounds, our DFT code and VASP differed by 0.01 eV per atom on average in the coupling's effect on the formation energy.", "The hull is built from a list of measured and predicted phases of these elements, in the same method. Most of those were relaxed by a learned potential and then loosely by DFT, which in a few left the potential's cell as it was.", "Without spin–orbit coupling, which lowers free atoms of Tl, Pb, Bi and Po, the cohesive energy is too high.", "A label such as Br1 counts that element's sites, in the structure's order.", "The formation energy is relative to bcc Rb, hcp Tl, grey Sn and solid Br₂.", "Our list of phases has no other structure of this formula, so none was compared.", "Without spin–orbit coupling, the gap in r²SCAN+rVV10 of a halide of Tl or Pb is typically about 10% too narrow.", "With spin–orbit coupling a gap in r²SCAN+rVV10 is usually too narrow, so it needn't be nearer the real one than the gap without."], "values": {"formation_energy_eV_per_atom": -1.068, "energy_above_hull_meV_per_atom": 52, "cohesive_energy_eV_per_atom": 2.97, "band_gap_eV": 2.43, "gap_is_direct": true, "least_direct_gap_eV": 2.43, "density_g_per_cm3": 4.6, "volume_Å3_per_atom": 36.32, "magnetic_order": "none", "formation_energy_with_spin_orbit_eV_per_atom": -1.044, "band_gap_with_spin_orbit_eV": 2.29, "least_direct_gap_with_spin_orbit_eV": 2.29, "dimensions_of_bonding": 3, "is_polar": false, "nearest_neighbours_Å": {"Sn–Br": 2.67, "Tl–Br": 3.3, "Rb–Br": 3.4}, "neighbours": {"Rb": "8 Br at 3.40 to 3.90 Å [2 more Br at 4.43 Å]", "Tl": "6 Br (2 at 3.30, 2 at 3.33 and 2 at 3.46 Å)", "Sn": "3 Br (1 at 2.67, 1 at 2.69 and 1 at 2.71 Å) [SnBr₃ trigonal pyramid]", "Br1": "1 Sn at 2.69 Å, 1 Tl at 3.30 Å and 1 Rb at 3.40 Å", "Br2": "1 Sn at 2.67 Å, 1 Tl at 3.33 Å and 1 Rb at 3.42 Å", "Br3": "1 Sn at 2.71 Å, 1 Tl at 3.46 Å and 2 Rb at 3.55 and 3.90 Å"}, "shortest_distances_of_other_pairs_Å": {"Tl–Sn": 3.86}, "lowest_mixture_of_other_formulas": [{"formula": "RbSn2Br5", "space_group": "I4/mcm", "share_of_atoms": 0.6, "formation_energy_eV_per_atom": -1.161, "structure_is_from": "the Materials Project"}, {"formula": "Tl3SnBr5", "space_group": "P2_12_12_1", "share_of_atoms": 0.3, "formation_energy_eV_per_atom": -0.927, "structure_is_by_analogy": true}, {"formula": "Rb3Sn2Br7", "space_group": "P2_1/c", "share_of_atoms": 0.1, "formation_energy_eV_per_atom": -1.453, "structure_is_by_analogy": true}], "energy_above_that_mixture_meV_per_atom": 52}, "structure": {"cell": {"a": 15.31, "b": 10.046, "c": 12.041, "beta": 128.33}, "sites": [["Rb", "4e", 0, 0.1709, 0.25], ["Tl", "4e", 0, 0.682, 0.25], ["Sn", "8f", 0.1956, 0.4506, 0.6754], ["Br", "8f", 0.0858, 0.3168, 0.0779], ["Br", "8f", 0.1106, 0.0797, 0.6799], ["Br", "8f", 0.193, 0.4324, 0.4485]], "relaxed_in": "r²SCAN+rVV10", "before_relaxation": {"source": "a calculated one from the Alexandria database", "space_group": "C2/c", "cell": {"a": 16.051, "b": 10.448, "c": 12.424, "beta": 127.99}, "sites": [["Rb", "4e", 0, 0.1769, 0.25], ["Tl", "4e", 0, 0.6896, 0.25], ["Sn", "8f", 0.193, 0.4664, 0.6651], ["Br", "8f", 0.0878, 0.3082, 0.0742], ["Br", "8f", 0.1154, 0.0784, 0.6954], ["Br", "8f", 0.181, 0.4376, 0.4364]]}}, "notes_on_the_results": {"notes": ["Through its 6 Br, Tl shares edges with 2 Sn, and corners with 2 Sn. Through its 3 Br, Sn shares an edge with 1 Tl, and a corner with 1 Tl. That count leaves out Rb.", "No moments survive from a start with parallel spins.", "The band gap is direct, at Γ."], "on_the_method": {"known_error": "On compounds with a large volume per atom in our tests, it missed measured formation enthalpies by 0.06 eV per atom and volumes by 1.7% on average. Its competing phases and elements may have used any of our builds. Put on one zero, their energies agreed within 0.13 meV per atom in nine of ten, but about one magnetic run in fifty ended in another state."}}, "run_times": {"relaxation_and_ground_state": ["The learned potential PET-MAD, first guess at the structure, which DFT may not use (20 atoms): 11 s on 4 vCPUs (Intel Xeon).", "Our DFT code, r²SCAN+rVV10 single point (20 atoms, 16 k-points, spin-polarised): 20 s on 16 vCPUs (Intel Xeon).", "Our DFT code, r²SCAN+rVV10 single point (20 atoms, 12 k-points): 20 s on 4 vCPUs (Intel Xeon).", "Our DFT code, r²SCAN+rVV10 relaxation, 2 runs (20 atoms): 22 s (16 k-points, 8 steps) and 22 s (63 k-points, 2 steps) on 16 vCPUs (Intel Xeon).", "Our DFT code, r²SCAN+rVV10 single point with band energies, 2 runs (20 atoms, 16 k-points): 9 s (bands at 5 k-points) and 22 s (bands at 53 k-points) on 16 vCPUs (Intel Xeon).", "Our DFT code, r²SCAN+rVV10+SOC single point with band energies, 2 runs (20 atoms, 12 k-points): 27 s (bands at 9 k-points) and 43 s (with a search for the band edges over many further k-points) on 16 vCPUs (Intel Xeon).", "Together these used 46 vCPU-minutes."]}}